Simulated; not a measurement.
{"formula": "Li3MnTaO6", "space_group": "C2", "property": "effective masses", "method": {"name": "r²SCAN+U without spin–orbit coupling or phonons, as the bare bands' conductivity masses, averaged over each edge's carriers at 300 K", "program": "The DFT code and BoltzTraP2 26.3.1"}, "notes": ["A carrier's mass is the harmonic mean over directions.", "The distance to the next band is the least at one k-point, among the states within 0.1 eV of the edge.", "A density-of-states mass is that of one band with both spins which would hold as many carriers.", "The moments are held in their order, which a real crystal may have lost at 300 K. Another order, even of nearly the same energy, can halve or double a heavy mass.", "These masses can depend strongly on the U, and with the same U two codes differed by a quarter in one of our tests. Real carriers in such a crystal may hop as small polarons, which are left out.", "Coordinates of k are in the reciprocal axes of the conventional cell.", "The remaining notes are on the crystal's structure and ground state.", "In our tests on oxides, the gap in r²SCAN with a U missed measured ones by 0.5 eV on average, and was about as often too wide as too narrow.", "r²SCAN+U can choose the wrong magnetic order, or give one to a crystal that really has none."], "caution": "Some of these results are doubtful; see the notes after them.", "values": {"electron_mass_mₑ": 3.0, "electron_masses_by_direction_mₑ": {"along b": 2.4, "at 10° from [101]": 2.5, "at 10° from [10−1]": 6.0}, "electron_density_of_states_mass_mₑ": 3.2, "effective_density_of_conduction_states_at_300_K_per_cm3": 1.4e+20, "conduction_bottom_at": "near k = (0.69, 0, −0.33)", "distance_to_the_next_conduction_band_of_its_spin_eV": 0.21, "distance_to_the_conduction_bottom_of_the_other_spin_eV": 0.97, "hole_mass_mₑ": 3.3, "hole_masses_by_direction_mₑ": {"along b": 2.5, "at 18° from the normal to the ab plane": 2.7, "at 18° from a": 6.8}, "hole_density_of_states_mass_mₑ": 3.3, "effective_density_of_valence_states_at_300_K_per_cm3": 1.5e+20, "valence_top_at": "near k = (0.26, 1, −0.15)", "distance_to_the_next_valence_band_of_its_spin_eV": 0.15, "distance_to_the_valence_top_of_the_other_spin_eV": 0.31}, "structure": {"cell": {"a": 5.084, "b": 8.854, "c": 5.085, "beta": 109.55}, "sites": [["Li", "2a", 0, 0, 0], ["Li", "2a", 0, 0.303, 0], ["Li", "2a", 0, 0.6866, 0], ["Mn", "2b", 0, 0.8224, 0.5], ["Ta", "2b", 0, 0.4885, 0.5], ["O", "4c", 0.2011, 0.6587, 0.739], ["O", "4c", 0.2262, 0.8419, 0.2679], ["O", "4c", 0.2422, 0.4607, 0.2682]], "relaxed_in": "r²SCAN+U (U = 1.7 eV on Mn)", "starting_structure": "a calculated one from the Open Quantum Materials Database"}, "ground_state": {"method": "r²SCAN+U", "program": "dft", "energy_above_hull_meV_per_atom": 54, "magnetic_order": "ferromagnetic", "kind_of_order_is_decided_in_this_method": false}, "notes_on_the_results": {"notes": ["HSE06 puts the valence top at zone-boundary point k = (0, 1, 0), so the holes' masses may differ from these.", "The remaining notes are on the crystal's structure and ground state.", "The magnetic order is undecided, since the lowest states are too close to rank with confidence.", "The gap depends on the order: in r²SCAN+U and on the same k-points, another state, with opposed spins and no net moment, has a gap that is 0.24 eV wider."], "on_the_method": {"known_error": "We have no test on magnets or on bands as narrow as its electrons' and holes', whose masses depend strongly on the functional and the U, and whose real carriers often hop as small polarons."}}, "run_times": {"this_property": ["r²SCAN+U single point with band energies, 5 runs (11 atoms, 8×8×8 k-mesh, spin-polarised): from 24 s (bands at 301 k-points) to 72 s (bands at 320 k-points) on 16 vCPUs (Intel Xeon), summing to 3.3 min.", "BoltzTraP2, band interpolation and Boltzmann transport (11 atoms, 8 bands, 411 irreducible k-points): 7 s on 4 vCPUs (Intel Xeon).", "Together these used 54 vCPU-minutes."]}}